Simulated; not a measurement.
{"formula": "Na2S2", "space_group": "P6_3/mmc", "property": "band gap", "method": {"name": "HSE06, without phonons or spin–orbit coupling, but for the values that name the coupling", "program": "dft", "known_error": "In our tests on 150 semiconductors to which it gave 1 to 4 eV, HSE06 missed the measured gap by 0.3 eV on average, and was up to about 1 eV too narrow in ionic ones."}, "values": {"band_gap_eV": 2.34, "gap_type": "direct", "valence_top_at": "Γ", "conduction_bottom_at": "Γ", "least_direct_gap_eV": 2.34, "band_gap_with_spin_orbit_eV": 2.31}, "structure": {"cell": {"a": 4.457, "c": 10.214}, "sites": [["Na", "2a", 0, 0, 0], ["Na", "2c", "1/3", "2/3", 0.25], ["S", "4f", "1/3", "2/3", 0.6443]], "relaxed_in": "r²SCAN", "starting_structure": "a calculated one from the Materials Project"}, "ground_state": {"method": "r²SCAN", "program": "dft", "energy_above_hull_meV_per_atom": 0, "band_gap_eV": 1.6, "magnetic_order": "none"}, "notes_on_the_results": {"notes": ["The gap with spin–orbit coupling is HSE06's, less the 0.03 eV that the coupling takes from the gap in r²SCAN on this structure."]}, "run_times": {"this_property": ["HSE06 single point with band energies (8 atoms, 75 k-points, bands at 3 k-points): 12 s on 16 vCPUs (AMD EPYC).", "r²SCAN+SOC single point with band energies (8 atoms, 75 k-points, with a search for the band edges over many further k-points): 5 s on 16 vCPUs (AMD EPYC).", "Together these used 4.5 vCPU-minutes.", "Of these, the runs added for a study of the band edges with spin–orbit coupling (methods run: r²SCAN+SOC) used 80 vCPU-seconds.", "A calculation may also rest on runs that weren't added for it."]}}